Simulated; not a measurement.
{"formula": "LaAlO3", "space_group": "I4/mcm", "property": "Seebeck coefficient against doping and temperature", "of": {"carriers": "holes"}, "method": {"name": "Boltzmann equation at a constant relaxation time, on HSE06's bands with spin–orbit coupling, as our own script fitted them to its levels and r²SCAN's", "program": "The DFT code and BoltzTraP2 26.3.1", "known_error": "In our only tests with gaps over 1 eV in r²SCAN, on three oxides and TiCoSb, whose gaps reach 2.2 eV, it fell short of all 14 measured coefficients, typically by a third."}, "notes": ["BoltzTraP2 interpolated the bands from 205 k-points that symmetry leaves distinct, and misses further points near the edges by about 2 meV.", "Each mass is that of one parabolic band with as many holes and the same conductivity or Seebeck coefficient.", "The values without an axis are for grains of all orientations side by side.", "While one sign of carrier conducts, the coefficient depends on how the relaxation time changes with energy, and not on its length. The second set of values has scattering in proportion to the density of states, which in doped crystals missed measurements by more, nearly always falling short, and sometimes had the wrong sign.", "Doping only moves the Fermi level in the static crystal's bands, which is crude at 10²¹ per cm³. Phonon drag and polarons are left out, and whether the crystal can be so doped or so heated isn't calculated.", "The remaining notes are on the crystal's structure and ground state.", "A measured crystal that otherwise matches it is reported with a distortion to a lower symmetry, which the calculated one lacks.", "The gap in r²SCAN is typically 20 to 30% too narrow, by our tests."], "caution": "Some of these results are doubtful; see the notes after them.", "values": {"net_doping_per_cm3": [1e+18, 1e+19, 1e+20, 1e+21], "seebeck_coefficient_microvolt_per_K": {"300 K": [712, 514, 325, 160], "600 K": [824, 626, 429, 238], "900 K": [875, 677, 479, 284]}, "seebeck_coefficient_with_scattering_by_density_of_states_microvolt_per_K": {"300 K": [567, 370, 183, 74], "600 K": [715, 517, 322, 153], "900 K": [799, 601, 404, 220]}, "seebeck_coefficient_by_axis_microvolt_per_K": {"a": {"300 K": [692, 494, 307, 155], "600 K": [820, 622, 424, 237], "900 K": [875, 677, 479, 284]}, "c": {"300 K": [756, 557, 360, 168], "600 K": [833, 635, 436, 241], "900 K": [876, 678, 480, 283]}}, "conductivity_over_relaxation_time_1e18_per_ohm_m_s": {"300 K": [0.017, 0.16, 1.6, 15], "600 K": [0.014, 0.14, 1.4, 13], "900 K": [0.012, 0.12, 1.2, 11]}, "conductivity_over_relaxation_time_by_axis_1e18_per_ohm_m_s": {"a": {"300 K": [0.017, 0.17, 1.6, 14], "600 K": [0.013, 0.13, 1.3, 12], "900 K": [0.011, 0.11, 1.1, 11]}, "c": {"300 K": [0.015, 0.16, 1.6, 18], "600 K": [0.015, 0.15, 1.5, 15], "900 K": [0.013, 0.13, 1.3, 13]}}, "fermi_level_below_the_valence_band_top_eV": {"300 K": [-0.13, -0.07, -0.01, 0.07], "600 K": [-0.34, -0.23, -0.1, 0.02], "900 K": [-0.58, -0.41, -0.23, -0.04]}, "conductivity_mass_in_electron_masses": {"300 K": [1.7, 1.7, 1.7, 1.8], "600 K": [2.1, 2.1, 2.1, 2.2], "900 K": [2.4, 2.4, 2.4, 2.5]}, "seebeck_mass_in_electron_masses": {"300 K": [5.4, 5.5, 5.8, 6.7], "600 K": [6.5, 6.5, 6.5, 6.6], "900 K": [6.4, 6.4, 6.4, 6.4]}, "highest_power_factor_over_relaxation_time_1e10_W_per_m_K2_s": {"300 K": 39, "600 K": 74, "900 K": 92}, "doping_at_that_power_factor_per_cm3": {"300 K": 1e+21, "600 K": 1e+21, "900 K": 1e+21}, "seebeck_coefficient_at_that_power_factor_microvolt_per_K": {"300 K": 160, "600 K": 238, "900 K": 284}, "gap_of_these_bands_eV": 4.95}, "structure": {"cell": {"a": 5.353, "c": 7.608}, "sites": [["La", "4b", 0, 0.5, 0.25], ["Al", "4c", 0, 0, 0], ["O", "4a", 0, 0, 0.25], ["O", "8h", 0.225, 0.725, 0]], "relaxed_in": "r²SCAN", "starting_structure": "a calculated one from the Materials Project"}, "ground_state": {"method": "r²SCAN", "program": "dft", "energy_above_hull_meV_per_atom": 0, "magnetic_order": "none"}, "notes_on_the_results": {"notes": ["The bands are r²SCAN's, corrected by a fit to HSE06's own levels at 46 k-points. Near the edges the fit misses a point that is left out of it by about 7 meV, on average.", "The bands have a gap of 4.95 eV, against a gap of 4.06 eV in r²SCAN with spin–orbit coupling. HSE06 places f bands only roughly, so these results would be unreliable if the narrow f bands of La lay near a band edge, which this calculation doesn't tell.", "Within 0.3 eV of their top, the valence bands have maxima at the zone-boundary point k = (0, 0, 1) (one valley), at Γ (one valley, 0.05 eV lower), at Γ (one valley, shared by 3 bands, 0.08 eV lower) and at Γ (one valley, 0.23 eV lower). Here k is in the reciprocal axes of the conventional cell. Valleys with a barrier of under 15 meV between them count as one.", "The highest power factor is sought among the dopings of 10¹⁷ to 10²¹ per cm³ that give the coefficient the carriers' own sign, and leave the Fermi level within 0.5 eV of the gap. At 300, 600 and 900 K it is still rising at one of those limits."]}, "run_times": {"this_property": ["r²SCAN+SOC single point with band energies, 2 runs (10 atoms, 75 k-points): 7 s (bands at 40 k-points) and 15 s (bands at 178 k-points) on 16 vCPUs.", "r²SCAN+SOC single point with band energies, 3 runs (10 atoms, 75 k-points): from 7 s (bands at 12 k-points) to 9 s (bands at 3 k-points) on 4 vCPUs (AMD EPYC), summing to 24 s.", "Gaussian-process model of a hybrid's correction to the bands, 3 runs: 2 s each on 4 vCPUs, summing to 6 s.", "HSE06+SOC single point with band energies, 2 runs (10 atoms, 75 k-points, light settings): 38 s (bands at 15 k-points) and 42 s (bands at 19 k-points) on 16 vCPUs (AMD EPYC).", "BoltzTraP2, band interpolation and Boltzmann transport (10 atoms, 8 bands, 205 irreducible k-points): 7 s on 4 vCPUs (AMD EPYC).", "BoltzTraP2, band interpolation and search for valleys (10 atoms, 8 bands, 205 irreducible k-points): 4 s on 4 vCPUs (AMD EPYC).", "Together these used 30 vCPU-minutes."]}}